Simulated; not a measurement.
{"material": "amorphous SiO₂/largely crystalline HfO₂ with an oxide layer of Mg", "family": "dipole layers between amorphous silica and largely crystalline hafnia", "design": {"dopant": "Mg", "codopant": null, "share": 50}, "added_cations_1e14_per_cm2": {"Mg": 7.26}, "method": "Learned potentials made this structure. NEP89 quenched the two films, and PET-MAD relaxed them, and then, with every mass set to 25 u, melted the middle of the stack at 5000 K, held it at 3200 K for 4.5 ps, cooled it to 1400 K in 9 ps and then to 100 K, and relaxed it. r²SCAN at 500 eV (PAW, Γ point, dipole correction) then relaxed it for up to 12 steps, towards 0.12 eV/Å. Atoms tagged 0 stayed where the potentials put them, and those tagged 2 moved as one body. A threshold shift is the vacuum step of a blank, which is the same stack with a layer of HfO₂, less this stack's.", "check_against_measurements": "This method missed its check: for six elements, differences between mean shifts were 0.32 V off, where 0.25 was allowed and predicting no change gives 0.44. That supports a large change's direction, and not its size. The other quantities are unchecked.", "limits": "There is no silicon channel, gate metal or fixed charge, and the layer was put at the interface by hand. The potentials have no explicit long-range electrostatics. PET-MAD's energies favour large dipoles more than r²SCAN's do, so it probably exaggerates differences between layers. The slab's free faces can set its gap.", "note": "This is one small glass. Its step scatters by about 0.8 V from glass to glass, so only the mean of many is a prediction. A state's shares are as the DFT code divides it among the atoms, and another division would give other shares.", "caution": "Some of these results are doubtful; see the notes after them.", "zero_of_the_shifts": "The blank only adds HfO₂ to HfO₂, which should shift nothing, yet its vacuum step lies 0.26 ± 0.05 V from that of the stack with no layer, for an unknown cause. So the zero of these shifts is unsure by about that much, and those from the blank were mostly more negative than the measured ones.", "threshold_shift_of_all_cells_V": {"mean": -0.404, "standard_error": 0.085, "cells": 128, "mean_from_the_stack_with_no_layer": -0.139}, "r2SCAN": {"vacuum_step_hafnia_less_silica_eV": -1.352, "slab_gap_eV": 4.227, "highest_filled_state_shares": {"Si": 0.04, "O": 0.95, "Hf": 0.0, "Mg": 0.01}, "lowest_empty_state_shares": {"Si": 0.0, "O": 0.4, "Hf": 0.6, "Mg": 0.0}, "threshold_shift_V": -0.067, "largest_force_left_eV_per_angstrom": 0.096, "dopants": {"Mg": {"effective_coordination_number": 4.54, "oxygen_bond_angstrom": 2.05, "share_of_its_oxygens_on_Si": 0.65, "share_of_its_oxygens_on_Hf": 0.54}}, "Si_O_Si_bridges": 39, "oxygens_on_one_Si": 18, "O_O_bonds": 0}, "structure_from_the_learned_potentials": {"cell_angstrom": [10.5, 10.5, 28.0], "elements": "Si O O Si Si Si Si O O Si Si O Si O O O O O O Si O O Si O O O O Si O Si O Si O O O O O O Si O O O Si O Si O Si Si O Si O Si Si O O Si O O O O O O O Si O Si O O O O O O O O O Hf Hf Hf O O O Hf O Hf O Hf O Hf Hf Hf O O O Hf O O Hf Hf O O Hf Hf O O O Hf O O Hf O O Hf O O O O O Hf Hf O O Hf O O Hf O O Hf Hf O O O O O O O O O O O Hf O O O Mg Mg O Mg O O Mg Mg O O Mg Mg O Mg O O", "tags": "0001100000110101011101100110010111110111010011111000110111100100101010101212122222122221221121121121212111221112112121221122122221112112112111221111111111111111", "positions_angstrom": [[0.76, 0.581, 6.096], [4.452, 4.374, 8.262], [8.65, 3.185, 6.985], [2.13, 3.64, 11.785], [10.138, 5.076, 10.534], [4.683, 7.5, 6.795], [5.706, 1.906, 6.188], [0.191, 9.733, 6.802], [2.17, 0.05, 5.443], [8.631, 1.666, 6.396], [6.45, 7.19, 10.81], [4.76, 7.49, 10.66], [9.533, 9.768, 7.945], [5.923, 8.501, 15.114], [4.379, 6.017, 6.182], [0.993, 4.269, 10.846], [1.183, 1.844, 7.021], [1.634, 3.98, 13.265], [1.198, 8.507, 14.987], [8.466, 1.334, 12.572], [5.341, 3.475, 5.924], [5.692, 10.262, 9.696], [8.812, 6.689, 15.556], [3.704, 10.429, 7.698], [3.813, 7.754, 8.151], [5.655, 9.858, 12.567], [0.018, 6.686, 10.356], [9.352, 4.511, 7.589], [2.787, 3.875, 6.285], [5.146, 3.0, 15.104], [4.206, 8.718, 5.805], [1.814, 7.129, 14.29], [9.79, 9.913, 9.518], [8.797, 5.329, 14.618], [8.214, 2.804, 13.202], [7.378, 0.878, 11.442], [7.197, 1.58, 5.646], [7.187, 8.641, 10.96], [3.244, 4.33, 9.372], [6.553, 6.23, 12.062], [8.646, 0.603, 7.638], [3.807, 1.368, 9.885], [1.56, 3.396, 7.232], [2.054, 3.38, 8.778], [3.448, 7.302, 9.662], [3.512, 3.987, 10.947], [0.881, 7.674, 11.31], [2.762, 0.798, 11.011], [2.279, 8.038, 10.538], [7.62, 7.162, 7.944], [9.89, 1.242, 5.403], [4.726, 0.668, 8.728], [6.434, 10.075, 11.167], [2.262, 2.026, 11.98], [8.622, 8.436, 7.941], [0.05, 10.445, 10.811], [7.05, 6.655, 9.389], [1.412, 0.474, 10.167], [3.881, 2.601, 14.306], [9.582, 4.357, 9.185], [0.354, 4.46, 6.953], [0.203, 9.098, 11.76], [4.675, 0.869, 5.468], [4.265, 4.461, 6.637], [9.892, 1.077, 11.781], [3.661, 10.243, 6.073], [2.78, 5.868, 9.444], [8.454, 5.859, 7.36], [1.086, 6.926, 12.765], [5.608, 1.663, 7.805], [9.293, 5.002, 11.886], [6.298, 7.531, 7.057], [6.246, 1.724, 15.158], [6.714, 1.49, 22.595], [10.27, 8.476, 18.88], [5.276, 1.489, 21.069], [6.295, 1.445, 17.322], [0.031, 4.984, 21.065], [6.388, 10.238, 20.782], [9.159, 4.983, 22.533], [3.862, 6.744, 20.59], [0.026, 1.488, 21.066], [10.272, 1.406, 18.76], [5.273, 8.49, 21.075], [3.86, 10.242, 20.587], [7.861, 10.237, 22.167], [9.12, 3.229, 20.582], [3.674, 6.708, 18.482], [7.864, 6.737, 22.167], [7.864, 3.234, 22.165], [10.04, 9.995, 16.744], [4.973, 6.674, 16.897], [3.902, 8.494, 22.547], [1.053, 4.992, 17.094], [7.748, 5.023, 18.728], [9.114, 6.739, 20.583], [3.562, 10.293, 18.505], [8.812, 10.191, 18.435], [1.462, 8.489, 22.594], [10.303, 5.036, 18.849], [2.611, 6.739, 22.172], [8.853, 3.282, 18.452], [6.397, 3.237, 20.774], [2.48, 1.588, 18.635], [2.076, 10.259, 17.046], [3.606, 3.284, 18.432], [1.147, 3.236, 20.774], [6.72, 4.985, 22.595], [1.014, 1.578, 17.107], [4.935, 10.288, 17.052], [7.534, 6.67, 16.597], [2.613, 3.237, 22.168], [6.031, 4.361, 14.731], [3.402, 7.305, 13.956], [1.14, 6.739, 20.781], [5.009, 8.441, 18.891], [1.138, 10.24, 20.781], [8.795, 6.67, 18.531], [2.609, 10.24, 22.171], [9.154, 8.489, 22.538], [8.468, 0.229, 13.818], [6.158, 8.544, 17.11], [3.904, 1.489, 22.543], [3.869, 3.235, 20.586], [10.101, 9.857, 14.765], [6.389, 6.74, 20.784], [1.467, 4.986, 22.594], [0.025, 8.49, 21.067], [5.28, 4.986, 21.07], [10.135, 3.313, 16.853], [9.99, 6.638, 16.785], [2.519, 8.514, 18.8], [9.11, 10.24, 20.58], [4.952, 4.949, 18.93], [5.009, 1.566, 18.933], [6.714, 8.488, 22.597], [2.451, 4.951, 18.611], [7.426, 10.271, 16.841], [1.462, 1.492, 22.596], [7.766, 1.447, 18.745], [1.129, 8.504, 17.337], [4.878, 3.155, 16.779], [3.908, 4.988, 22.539], [9.154, 1.484, 22.54], [4.087, 8.66, 12.538], [2.076, 2.207, 14.059], [0.729, 1.093, 14.996], [6.252, 4.975, 17.363], [3.094, 10.139, 12.002], [9.028, 8.076, 14.778], [6.47, 10.242, 14.371], [7.894, 3.357, 15.101], [2.146, 3.258, 16.746], [7.437, 3.228, 16.979], [5.062, 6.75, 14.912], [0.056, 5.128, 13.473], [1.196, 5.805, 15.01], [7.6, 4.826, 12.811], [7.722, 8.424, 18.562], [2.159, 6.804, 17.053]]}, "structure_after_r2SCAN": {"cell_angstrom": [10.5, 10.5, 28.0], "elements": "Si O O Si Si Si Si O O Si Si O Si O O O O O O Si O O Si O O O O Si O Si O Si O O O O O O Si O O O Si O Si O Si Si O Si O Si Si O O Si O O O O O O O Si O Si O O O O O O O O O Hf Hf Hf O O O Hf O Hf O Hf O Hf Hf Hf O O O Hf O O Hf Hf O O Hf Hf O O O Hf O O Hf O O Hf O O O O O Hf Hf O O Hf O O Hf O O Hf Hf O O O O O O O O O O O Hf O O O Mg Mg O Mg O O Mg Mg O O Mg Mg O Mg O O", "tags": "0001100000110101011101100110010111110111010011111000110111100100101010101212122222122221221121121121212111221112112121221122122221112112112111221111111111111111", "positions_angstrom": [[0.76, 0.581, 6.096], [4.452, 4.374, 8.262], [8.65, 3.185, 6.985], [2.15, 3.596, 11.698], [10.157, 5.184, 10.436], [4.683, 7.5, 6.795], [5.706, 1.906, 6.188], [0.191, 9.733, 6.802], [2.17, 0.05, 5.443], [8.631, 1.666, 6.396], [6.448, 7.213, 10.824], [4.816, 7.422, 10.572], [9.533, 9.768, 7.945], [5.907, 8.487, 14.531], [4.379, 6.017, 6.182], [0.978, 4.358, 10.878], [1.183, 1.844, 7.021], [1.719, 3.926, 13.19], [1.43, 8.429, 14.626], [8.646, 1.371, 12.265], [5.341, 3.475, 5.924], [5.764, 10.206, 9.56], [9.013, 6.711, 15.111], [3.704, 10.429, 7.698], [3.813, 7.754, 8.151], [5.775, 10.2, 12.421], [0.064, 6.772, 10.177], [9.352, 4.511, 7.589], [2.787, 3.875, 6.285], [5.419, 2.985, 14.593], [4.206, 8.718, 5.805], [2.02, 7.028, 13.977], [9.908, 9.865, 9.485], [9.011, 5.268, 14.342], [8.441, 2.821, 12.936], [7.598, 0.894, 11.115], [7.197, 1.58, 5.646], [7.197, 8.653, 10.997], [3.242, 4.354, 9.351], [6.507, 6.308, 12.163], [8.646, 0.603, 7.638], [3.936, 1.327, 9.977], [1.56, 3.396, 7.232], [2.054, 3.38, 8.778], [3.486, 7.311, 9.651], [3.532, 3.968, 10.898], [0.966, 7.715, 11.146], [2.881, 0.719, 11.075], [2.305, 8.16, 10.366], [7.62, 7.162, 7.944], [9.89, 1.242, 5.403], [4.726, 0.668, 8.728], [6.533, 10.148, 11.014], [2.23, 1.989, 11.858], [8.622, 8.436, 7.941], [0.229, 10.443, 10.704], [7.114, 6.661, 9.426], [1.647, 0.296, 10.095], [4.178, 2.674, 13.714], [9.582, 4.357, 9.185], [0.354, 4.46, 6.953], [0.299, 9.132, 11.758], [4.675, 0.869, 5.468], [4.265, 4.461, 6.637], [10.099, 1.17, 11.534], [3.661, 10.243, 6.073], [2.771, 5.884, 9.46], [8.454, 5.859, 7.36], [1.244, 6.848, 12.494], [5.608, 1.663, 7.805], [9.244, 5.195, 11.727], [6.298, 7.531, 7.057], [6.438, 1.677, 14.695], [6.868, 1.396, 22.065], [10.386, 8.409, 18.393], [5.43, 1.395, 20.539], [6.432, 1.356, 16.796], [0.185, 4.89, 20.535], [6.542, 10.144, 20.252], [9.313, 4.889, 22.003], [4.016, 6.65, 20.06], [0.18, 1.394, 20.536], [10.396, 1.342, 18.268], [5.428, 8.396, 20.545], [4.014, 10.148, 20.057], [8.015, 10.143, 21.637], [9.274, 3.134, 20.052], [3.847, 6.599, 17.951], [8.018, 6.642, 21.638], [8.019, 3.139, 21.635], [10.211, 9.93, 16.236], [5.143, 6.578, 16.351], [4.057, 8.4, 22.017], [1.198, 4.885, 16.601], [7.878, 4.982, 18.175], [9.268, 6.644, 20.053], [3.715, 10.192, 17.989], [8.942, 10.092, 17.885], [1.616, 8.395, 22.064], [10.432, 4.907, 18.316], [2.765, 6.644, 21.642], [8.973, 3.208, 17.958], [6.551, 3.143, 20.244], [2.618, 1.494, 18.132], [2.24, 10.158, 16.56], [3.763, 3.169, 17.903], [1.302, 3.142, 20.244], [6.874, 4.891, 22.065], [1.137, 1.406, 16.646], [5.062, 10.203, 16.512], [7.677, 6.741, 16.058], [2.767, 3.142, 21.638], [6.244, 4.404, 14.322], [3.592, 7.176, 13.703], [1.294, 6.644, 20.251], [5.154, 8.346, 18.346], [1.292, 10.145, 20.251], [8.898, 6.64, 18.041], [2.763, 10.146, 21.641], [9.309, 8.394, 22.008], [8.698, 0.229, 13.468], [6.249, 8.421, 16.556], [4.058, 1.395, 22.014], [4.023, 3.141, 20.056], [10.393, 9.791, 14.191], [6.543, 6.645, 20.254], [1.622, 4.892, 22.064], [0.179, 8.395, 20.537], [5.434, 4.892, 20.541], [10.174, 3.212, 16.258], [10.141, 6.67, 16.365], [2.672, 8.424, 18.313], [9.265, 10.145, 20.05], [5.105, 4.847, 18.398], [5.152, 1.477, 18.406], [6.869, 8.394, 22.068], [2.605, 4.808, 18.077], [7.554, 10.168, 16.242], [1.616, 1.398, 22.066], [7.902, 1.333, 18.207], [1.269, 8.408, 16.874], [5.021, 3.076, 16.252], [4.062, 4.893, 22.01], [9.308, 1.389, 22.01], [4.376, 9.014, 13.132], [2.357, 2.283, 13.995], [0.944, 1.001, 14.567], [6.377, 4.883, 16.793], [3.143, 10.13, 12.183], [9.252, 8.035, 14.253], [6.839, 10.241, 14.11], [8.579, 3.302, 14.872], [2.249, 3.105, 16.167], [7.551, 3.155, 16.517], [5.436, 6.496, 14.169], [0.168, 5.103, 13.144], [1.291, 5.762, 14.682], [7.628, 4.783, 12.696], [7.818, 8.373, 18.056], [2.303, 6.698, 16.622]]}, "notes_on_the_results": {"known_limit": "The melt's height was fixed by an assumed volume for each oxide, mostly near its crystal's, so the added thickness largely repeats that input, and says little about which volumes suit a glass. Also, the blank's own HfO₂ opens about two Si–O–Si bridges a cell, and leaves about four more oxygens on one Si, so a gain in bridges against the blank needn't mean that a layer makes any. "}, "run_times": ["melt and quench of 2 cells with the learned potential PET-MAD, 64 runs (160 atoms): 1,959 to 4,689 s each on 4 vCPUs (AMD EPYC, Intel Xeon).", "r²SCAN relaxation, 128 runs (160 atoms): 95 to 532 s each on 16 vCPUs (AMD EPYC, Intel Xeon).", "HSE06 single point, 4 runs (160 atoms): 400 to 609 s each on 16 vCPUs (AMD EPYC, Intel Xeon)."]}